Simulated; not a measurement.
{"formula": "SrAg2SnBr6", "space_group": "R-3", "property": "effective masses", "method": {"name": "r²SCAN+rVV10 without spin–orbit coupling or phonons, as the bare bands' conductivity masses, averaged over each edge's carriers at 300 K", "program": "The DFT code and BoltzTraP2 26.3.1", "known_error": "In our tests against HSE06 with spin–orbit coupling, r²SCAN's mean masses were 8% off for the electrons of 12 semiconductors and 13% off for the holes of nine, which were mostly too light."}, "notes": ["A carrier's mass is the harmonic mean over directions.", "The distance to the next band is the least at one k-point, among the states within 0.1 eV of the edge.", "Spin–orbit coupling on its heavy atoms can change the masses markedly.", "Coordinates of k are in the reciprocal axes of the conventional cell.", "The remaining notes are on the crystal's structure and ground state.", "r²SCAN+rVV10 puts Cu's and Ag's filled d levels too high, so such a compound's gap is typically 1 to 2 eV too narrow, and can close."], "structure": {"cell": {"a": 7.22, "c": 20.756}, "sites": [["Ag", "6c", 0, 0, 0.3313], ["Sr", "3a", 0, 0, 0], ["Sn", "3b", 0, 0, 0.5], ["Br", "18f", 0.0038, 0.352, 0.9191]], "relaxed_in": "r²SCAN+rVV10", "starting_structure": "a calculated one from the Alexandria database"}, "values": {"electron_mass_mₑ": 0.78, "electron_masses_by_direction_mₑ": {"in the ab plane": 0.59, "along c": 2.1}, "electron_density_of_states_mass_mₑ": 1.4, "effective_density_of_conduction_states_at_300_K_per_cm3": 3.9e+19, "conduction_bottom_at": "near k = (0, 0, 1)", "distance_to_the_next_conduction_band_eV": 0.34, "hole_mass_mₑ": 2.7, "hole_masses_by_direction_mₑ": {"in the ab plane": 2.5, "along c": 3.4}, "hole_density_of_states_mass_mₑ": 7.7, "effective_density_of_valence_states_at_300_K_per_cm3": 5.4e+20, "valence_top_at": "near k = (0.43, 0.14, 0.25)", "distance_to_the_next_valence_band_eV": 0.42}, "ground_state": {"method": "r²SCAN+rVV10", "program": "dft", "energy_above_hull_meV_per_atom": 53, "magnetic_order": "none"}, "notes_on_the_results": {"notes": ["The remaining notes are on the crystal's structure and ground state.", "The crystal's relaxation began in space group R3 with 10 atoms in the primitive cell, and ended within 0.03 Å of the higher symmetry of space group R-3."]}, "run_times": {"this_property": ["r²SCAN+rVV10 single point with band energies, 2 runs (10 atoms, 50 k-points): 11 s (bands at 1 k-point) and 28 s (bands at 35 k-points) on 4 vCPUs (Intel Xeon).", "r²SCAN+rVV10 single point with band energies, 4 runs (10 atoms, 50 k-points): from 14 s (bands at 259 k-points) to 30 s (bands at 320 k-points) on 16 vCPUs (Intel Xeon), summing to 90 s.", "BoltzTraP2, band interpolation and Boltzmann transport (10 atoms, 4 bands, 525 irreducible k-points): 4 s on 4 vCPUs (AMD EPYC).", "Together these used 27 vCPU-minutes."]}}